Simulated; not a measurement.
{"formula": "BaIn2Se4", "space_group": "Fddd", "property": "point defect", "of": {"defect": "Sn on In's site", "site": ["In", "32h", 0.1245, 0.2613, 0.7507]}, "method": {"name": "DD-RSH-CAM supercell at one k-point, with the atoms held where r²SCAN+rVV10 left them after a search in PBEsol, and corrected for its size", "program": "VASP 6.6.1, with our DFT code for the band gap and the permittivities, and pydefect 0.10.1 for the correction", "known_error": "Seventeen donors' levels were 0.19 eV from measured ones on average, but the six deeper than 0.1 eV were 0.4 off and the worst 1.7."}, "notes": ["Charges from +1 to −1 were calculated, in a supercell of 56 atoms whose images lie 13.2 Å apart. There, at one mean-value k-point, away from Γ, VASP relaxed twelve defect structures with PBEsol, and then, with r²SCAN+rVV10, the best at each charge that the defect held. A relaxation stops, often at its first step in the second functional, once it is predicted to gain under 4 meV more in the first or 8 meV in the second, and that gain is counted. One that runs out of steps may have up to 50 meV left. The size correction (after Kumagai and Oba) uses a static permittivity of 8.0 to 10.6 by axis. Of two sites it is on the one that is lowest at a charge of +1, by 0.03 eV in PBEsol. Its other charges were started only there, and on another site its levels may differ.", "Only the nearest neighbours are listed, so longer bonds may be left out.", "The remaining notes are on the crystal's structure and ground state.", "The gap in r²SCAN+rVV10 is typically 20 to 30% too narrow, by our tests."], "caution": "Some of these results are doubtful; see the notes after them.", "structure": {"origin_choice": 2, "cell": {"a": 13.639, "b": 22.529, "c": 22.768}, "sites": [["Ba", "8a", 0.125, 0.125, 0.125], ["Ba", "8b", 0.125, 0.125, 0.625], ["Ba", "16g", 0.125, 0.125, 0.3726], ["In", "32h", 0.0868, 0.3043, 0.2498], ["In", "32h", 0.1245, 0.2613, 0.7507], ["Se", "32h", 0.001, 0.25, 0.3372], ["Se", "32h", 0.0014, 0.2504, 0.6633], ["Se", "32h", 0.0043, 0.0927, 0.2488], ["Se", "32h", 0.0166, 0.0853, 0.7512]], "relaxed_in": "r²SCAN+rVV10", "starting_structure": "a calculated one from the Materials Project"}, "values": {"host_band_gap_eV": 3.21, "stable_charges": [1, 0, -1], "transition_levels": [{"charges": "+1/0", "above_valence_band_eV": 2.41, "below_conduction_band_eV": 0.8}, {"charges": "0/-1", "above_valence_band_eV": 2.52, "below_conduction_band_eV": 0.69}]}, "ground_state": {"method": "r²SCAN+rVV10", "program": "our DFT code", "energy_above_hull_meV_per_atom": 0, "magnetic_order": "none"}, "notes_on_the_results": {"notes": ["VASP then ran DD-RSH-CAM on three of the defect's structures and on the perfect cell, with the atoms held. Those are the states that were stable in r²SCAN or might become so, and the hybrid hasn't tested any other charge. The valence-band top is the perfect cell's highest level, moved by r²SCAN's step from its k-point to the true top, and the gap of 3.2 eV is DD-RSH-CAM's by our DFT code. DD-RSH-CAM's share of exact exchange falls from 100% at short range to 17% at long range, which is the inverse of the crystal's electronic permittivity, and is half way between at 0.4 Å.", "As the Fermi level rises through the gap, the defect's charge goes from +1 to 0, then −1. (+1/0) lies 2.41 eV above the valence-band top and 0.80 eV below the conduction-band bottom. (0/−1) lies 2.52 eV above the valence-band top and 0.69 eV below the conduction-band bottom.", "Counting from the valence-band top, the study from r²SCAN+rVV10's energies, in HSE06's gap of 2.7 eV, has (+1/0) at 1.86 eV; (0/−1) at 2.07 eV. That puts (+1/0) 0.81 eV and (0/−1) 0.60 eV below HSE06's conduction-band bottom.", "At a charge of +1, it has 4 Se at 2.50 to 2.58 Å, where In had 4 Se at 2.55 to 2.63 Å. At a charge of 0, with one unpaired electron and 85% of the atoms' spin on one Sn and three Se, it has 4 Se at 2.66 to 2.72 Å, where In had 4 Se at 2.55 to 2.63 Å. At a charge of −1, it has 4 Se at 2.79 to 2.93 Å and 1 In at 3.38 Å, where In had 4 Se at 2.55 to 2.63 Å and 1 In at 3.44 Å, and lies 0.3 Å off the site.", "The charge 0 is stable by only 0.05 eV, which is within this method's error, so it may not be stable at all."]}, "run_times": {"this_property": ["Our DFT code, r²SCAN DFPT permittivity and Born charges with their ground state (56 atoms, 2×2×2 k-mesh, further k-points of its own for the field's response): 6.3 min on 16 vCPUs (AMD EPYC).", "Our DFT code, RPA@r²SCAN dielectric matrix at one q-point with its ground state (56 atoms, 1 k-point, 7,296 empty bands, 100 eV screening cutoff): 57 min on 16 vCPUs (AMD EPYC).", "Our DFT code, DD-RSH-CAM single point (56 atoms, 3 k-points): 8.5 min on 32 vCPUs (AMD EPYC).", "Our DFT code, r²SCAN single point, 2 runs (56 atoms): 13 s (9 k-points) and 30 s (3×3×3 k-mesh) on 16 vCPUs (AMD EPYC).", "Our DFT code, r²SCAN single point with band energies, 3 runs (56 atoms): from 22 s (9 k-points, bands at 4 k-points) to 35 s (3×3×3 k-mesh, bands at 4 k-points) on 16 vCPUs (AMD EPYC), summing to 90 s.", "Our DFT code, HSE06 single point (56 atoms, 3 k-points): 6.6 min on 32 vCPUs (AMD EPYC).", "Our DFT code, r²SCAN DFPT Γ-point phonons, permittivity and Born charges with their ground state (56 atoms, 2×2×2 k-mesh, further k-points of its own for the field's response): 9.4 min on 16 vCPUs (AMD EPYC).", "pydefect, finite-size charge corrections, 13 runs: 2 to 3 s each on 4 vCPUs (AMD EPYC), summing to 32 s.", "Its runs, timed or not, include those on the perfect crystal, and the semilocal search for the defect's structures."]}}